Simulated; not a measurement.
{"step": "Al(N(CH3)2)2(CH3)* → Al(N(CH3)2)(CH3)* + N(CH3)2*", "face": "Al₃Ti(110)", "about": "Part of a network of reactions for the thermal atomic layer deposition of Al3Ti on itself. The slab was cut from the crystal at rev-vdW-DF2's lattice (a = 3.833, c = 8.610 Å), and is 8.1 Å thick, with its lowest 57% of atoms held and Al outermost. In rev-vdW-DF2 it had the lowest surface energy of 23 endings of 9 low-index faces that aren't polar, each in its smallest cell, at chemical potentials midway between those of the film's equilibria with its two neighbouring solids. In rev-vdW-DF2's tests of this slab with Cl, CO and an adatom, a finer k-mesh than the energies' moved an energy of adsorption by up to 0.03 eV (1.9%), a wider cell (where the site was the same) by 0.007 eV (0.5%), and more held layers by 0.07 eV (4.5%), where the percentages are of those energies' mean size.", "method": "Plane-wave PAW DFT in our DFT code. rev-vdW-DF2 made the structures and vibrations, from starts that learned potentials proposed, and r²SCAN+rVV10, optB88-vdW and RPBE are single points on those structures. optB88-vdW is close kin to rev-vdW-DF2, so their agreement shows little, and RPBE has no dispersion, so it binds large fragments too weakly. A star marks what is adsorbed. Each fragment is alone in its cell on a clean face, where a film that grows is crowded and rough. Energies are electronic, with no zero-point energy unless they say so. The slab is Al66Ti18, with its lowest 48 atoms held, in a cell of 1.40 nm² by 25 Å, with a dipole correction. Its k-mesh is 2×2 shifted for structures and 3×3 shifted for energies, which are extrapolated from a Gaussian smearing of 0.2 eV. Each energy had a search for lower electronic states. rev-vdW-DF2's also tested for a magnet, and the other methods have spin only where it found one. Wavenumbers are with the slab held still, so by the reduced mass the stretch of a bond to one of its atoms is too low, by up to about half where that atom is much the lighter. Reactants and products are each at their lowest found, and apart, from runs that aren't among those timed here. Free molecules and solids were relaxed in rev-vdW-DF2 too, in cells and meshes of their own, and each method has one cutoff for them and the slab. Atoms count as bonded within 1.22 times the sum of their covalent radii plus 0.1 Å, and hollows of different stacking aren't told apart.", "search": "The learned potential PET-MAD began 18 scans and 40 guesses with the bonds half made, and refined the lowest, which it also tried at 24 other places. Another learned potential climbed from 32 copies of the lowest tops. DFT tried 3 of the lowest paths, and a lower one may exist. Moves between sites and conformers are taken to be faster than the step. One calculator jumped between all these structures, which is the likely cause of any warning on its trajectory's energy.", "known_errors": ["Against 15 barriers of small molecules on Ru, Rh, Ir and NiAl, derived from measurements (three are those of functionals that match molecular beams, one of them RPBE), the mean absolute error was 0.41 eV (46% of the mean size) in rev-vdW-DF2, 0.50 (55%) in r²SCAN+rVV10, 0.35 (39%) in optB88-vdW and 0.16 (18%) in RPBE. On average rev-vdW-DF2 put the 7 from the gas 0.56 eV (77%) too low, the 5 splittings on the surface 0.29 eV (31%) too low and the 3 recombinations 0.28 eV (22%) too high. In rev-vdW-DF2, 29 differences between them of over 0.2 eV (0.87 on average) were 58% off, and 86% had the right sign. So rev-vdW-DF2 missed our pass mark (0.2 eV and 25%, with differences under 50% off and 85% right in sign). RPBE met it. Trends between faces are barely tested. No measured case had a halogen, a precursor or a large ligand, or was on Mo or a silicide.", "In all 26 whole reactions that were checked against tabulated enthalpies (of metal halides, carbonyls and RuO₄), all four methods put the way from the gaseous precursor to the film too far uphill, by a mean 1.6 to 1.9 eV a molecule (47% to 57% of the mean size). Their spread doesn't show this error, and how it's shared among the steps is unknown.", "A random 162 steps were searched again on PET-MAD alone, about three times as hard and from another seed. In rev-vdW-DF2 its top was over 0.1 eV lower (about 14% of a typical barrier) in 24, and that much higher in 11. Only 10 of the lower ones were converged saddles that lead to the products, and those were at most 0.5 eV lower.", "As a test of the program alone, VASP made r²SCAN+rVV10 single points on the same structures for 1099 steps of smaller fragments without spin. Its barriers differed from our DFT code's by a mean 0.004 eV (0.6% of their mean size), and by at most 0.03."], "outcome": "The top is a saddle that was converged on DFT's forces, with a negative curvature along its mode. DFT relaxations from its two sides gave the structures before and after it. Those could stop at 0.05 eV/Å, so either may be a shelf and no true minimum.", "top_above_the_reactants_eV": {"rev-vdW-DF2": 0.78, "r²SCAN+rVV10": 0.82, "optB88-vdW": 0.8, "RPBE": 0.79, "range": "0.04 eV, 5% of their mean size (0.04 eV without RPBE)"}, "top_above_the_free_molecule_eV": {"rev-vdW-DF2": -1.83, "r²SCAN+rVV10": -1.98, "optB88-vdW": -1.84, "RPBE": -0.31, "range": "1.67 eV, 112% of their mean size (0.15 eV without RPBE)", "signs": "agree"}, "reaction_energy_eV": {"rev-vdW-DF2": -0.02, "r²SCAN+rVV10": -0.02, "optB88-vdW": 0.02, "RPBE": -0.17, "range": "0.19 eV, of values near zero (0.04 eV without RPBE)", "signs": "too near zero to tell"}, "rates": {"about": "By transition-state theory, at kT/h over the highest in free energy of the top and the two sides, with no tunnelling, diffusion or count of equivalent paths. Where two fragments meet, a constant is per site, and is to be multiplied by both coverages. The adsorbate's atoms vibrate harmonically on a rigid slab, with imaginary modes and those under 50 cm⁻¹ raised to that, which understates the entropy of what is loosely bound.", "°C": [200, 300, 400], "forward": {"rev-vdW-DF2_zero_point_change_to_the_top_eV": -0.04, "rev-vdW-DF2_prefactor_over_the_top_at_300_°C_per_s": "8.9e+12", "log10_rate_constant_per_s": {"rev-vdW-DF2": [5.0, 6.4, 7.4], "r²SCAN+rVV10": [4.6, 6.1, 7.1], "optB88-vdW": [4.8, 6.3, 7.3], "RPBE": [4.9, 6.4, 7.4], "range": [0.4, 0.3, 0.3], "range_without_RPBE": [0.4, 0.3, 0.3]}}, "backward": {"rev-vdW-DF2_zero_point_change_to_the_top_eV": 0.0, "rev-vdW-DF2_prefactor_over_the_top_at_300_°C_per_s": "7.4e+11", "log10_rate_constant_per_s": {"rev-vdW-DF2": [3.4, 4.9, 5.9], "r²SCAN+rVV10": [2.9, 4.5, 5.6], "optB88-vdW": [3.6, 5.1, 6.1], "RPBE": [1.6, 3.4, 4.6], "range": [2.0, 1.7, 1.5], "range_without_RPBE": [0.7, 0.6, 0.5]}}, "from_the_gas": {"about": "Of an ideal gas that is trapped at every collision, and then either leaves or takes this step, on 15 sites a nm².", "collisions_per_site_and_s_at_10_Pa": [7100.0, 6400.0, 5900.0], "log10_chance_per_collision": {"rev-vdW-DF2": [0.0, 0.0, 0.0], "r²SCAN+rVV10": [0.0, 0.0, 0.0], "optB88-vdW": [0.0, 0.0, 0.0], "RPBE": [-4.5, -4.9, -5.2], "range": [4.5, 4.9, 5.2], "range_without_RPBE": [0.0, 0.0, 0.0]}}}, "in_rev-vdW-DF2": {"apart": {"Al(N(CH3)2)2(CH3)*": "Al to 4 Al and 1 Ti; N to 1 Al (×2)", "Al(N(CH3)2)(CH3)*": "Al to 4 Al and 1 Ti; N to 1 Al", "N(CH3)2*": "N to 2 Al"}, "along_the_path": {"before": {"eV_against_the_top_on_the_structures_mesh": -0.52, "parting_Al1–N10_Å": 1.98, "bonded": "Al to 2 Al and 1 Ti; N to 1 Al (×2)"}, "top": {"eV_against_the_top_on_the_structures_mesh": 0.0, "parting_Al1–N10_Å": 2.81, "bonded": "Al to 3 Al and 1 Ti; N to 1 Al (×2)"}, "after": {"eV_against_the_top_on_the_structures_mesh": -0.61, "parting_Al1–N10_Å": 3.75, "bonded": "Al to 4 Al and 1 Ti; N to 2 Al; N to 1 Al"}}, "at_the_top": {"bonds_to_the_slab_Å": {"Al1–Al(s)": [2.77, 2.78, 3.12], "Al1–Ti(s)": [2.78], "N10–Al(s)": [1.92], "N19–Al(s)": [2.0]}, "own_bonds_Å": {"Al1–C2": 1.98, "C6–N10": 1.46, "N10–C11": 1.46, "Al1–N19": 2.0, "C15–N19": 1.47, "N19–C20": 1.48}, "bader_charge_e": -1.22, "bader_charges_e": {"Al1": 1.24, "C2": -0.69, "C6": 0.31, "N10": -1.39, "C11": 0.32, "C15": 0.31, "N19": -1.51, "C20": 0.28}, "work_function_eV": {"clean": 4.3, "with_it": 3.83}, "d_band_centre_of_the_bonded_atoms_when_clean_eV": 1.23, "largest_move_of_a_slab_atom_Å": 0.17, "wavenumbers_cm-1": "168i 70 84 85 111 140 160 167 187 196 200 205 209 222 243 261 264 283 290 317 330 451 475 486 592 624 652 891 909 1025 1031 1070 1071 1097 1113 1115 1134 1172 1206 1210 1382 1386 1394 1395 1407 1409 1412 1416 1424 1434 1437 1442 1450 1458 2844 2859 2866 2891 2903 2908 2913 2931 2941 2972 2975 2977 2979 2997 3035", "structure_Å": "Al1 0.00 0.00 1.55; C2 -0.25 1.08 3.20; H3 0.65 1.70 3.34; H4 -1.11 1.76 3.14; H5 -0.37 0.46 4.10; C6 -2.95 -0.58 2.54; H7 -2.58 -0.38 3.56; H8 -4.03 -0.82 2.62; H9 -2.86 0.34 1.95; N10 -2.21 -1.69 1.92; C11 -2.40 -2.90 2.72; H12 -1.97 -2.79 3.73; H13 -1.94 -3.77 2.23; H14 -3.48 -3.13 2.85; C15 0.94 -2.52 2.94; H16 0.13 -3.11 2.48; H17 0.60 -2.16 3.93; H18 1.80 -3.20 3.09; N19 1.33 -1.40 2.06; C20 2.52 -0.75 2.63; H21 2.82 0.12 2.03; H22 3.38 -1.45 2.67; H23 2.31 -0.41 3.66; Ti(s) -0.09 0.23 -1.22; Al(s) -1.52 -1.85 0.13; Al(s) 1.29 2.37 -0.02; Al(s) 1.38 -1.93 0.14"}}, "notes": ["No barrier was sought between the gas and its adsorbed state."], "run_times": ["a search for a fragment's poses with the learned potential PET-MAD (107 atoms): 781 s on 16 vCPUs (AMD EPYC).", "a search for a step's saddles with the learned potential PET-MAD (107 atoms): 814 s on 16 vCPUs (AMD EPYC).", "rev-vdW-DF2 search for a saddle and its ends in our DFT code, with the learned potential PET-MAD choosing the steps (107 atoms): 587 s on 16 vCPUs (AMD EPYC).", "rev-vdW-DF2 relaxation of a slab in our DFT code (84 atoms): 22 s on 16 vCPUs (AMD EPYC).", "rev-vdW-DF2 single point on a slab in our DFT code, with a search for lower electronic states, 3 runs (84 to 107 atoms): 16 to 228 s each on 16 vCPUs (AMD EPYC).", "r²SCAN+rVV10 single point on a slab in our DFT code, with a search for lower electronic states, 2 runs (84 to 107 atoms): 87 to 181 s each on 16 vCPUs (AMD EPYC).", "optB88-vdW single point on a slab in our DFT code, with a search for lower electronic states, 2 runs (84 to 107 atoms): 23 to 40 s each on 16 vCPUs (AMD EPYC).", "RPBE single point on a slab in our DFT code, with a search for lower electronic states, 2 runs (84 to 107 atoms): 21 to 70 s each on 16 vCPUs (AMD EPYC).", "searches for saddles and their ends with a learned potential, and not DFT (107 atoms): 9 s on one shared H100.", "rev-vdW-DF2 force constants of an adsorbate by finite differences in our DFT code, 4 runs (107 atoms): 377 to 1,068 s each on 16 vCPUs (AMD EPYC, Intel Xeon)."]}